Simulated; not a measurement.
{"formula": "BiMgO3", "space_group": "P2_1/c", "property": "refractive index and optical absorption", "method": {"name": "r²SCAN by independent particles, moved to HSE06's gap, without excitons, local fields, phonons or spin–orbit coupling", "program": "dft", "known_error": "In our tests on 54 crystals with direct gaps over 1.2 eV, it missed the refractive index measured below the gap by 3% on average, while Abbe numbers were about a quarter too high, and absorption near the edge was often only half the measured."}, "notes": ["If p, d or f levels of Bi form a band edge, spin–orbit coupling mixes them, which can brighten a weak or forbidden transition, though not one that parity forbids.", "The onsets share the error of HSE06's gap. In our tests on 56 compounds of Tl, Pb or Bi, HSE06 without spin–orbit coupling missed the measured gap by 0.5 eV on average, and was usually too wide.", "Coordinates of k are in the reciprocal axes of the conventional cell.", "The remaining notes are on the crystal's structure and ground state.", "The gap in r²SCAN is typically 20 to 30% too narrow, by our tests.", "With spin–orbit coupling a gap in r²SCAN is usually too narrow, so it needn't be nearer the real one than the gap without."], "caution": "Some of these results are doubtful; see the notes after them.", "structure": {"cell": {"a": 5.603, "b": 5.657, "c": 9.811, "beta": 124.61}, "sites": [["Bi", "2a", 0, 0, 0], ["Bi", "2d", 0.5, 0, 0.5], ["Mg", "4e", 0.242, 0.0213, 0.7196], ["O", "4e", 0.1278, 0.1422, 0.4613], ["O", "4e", 0.2436, 0.6895, 0.3902], ["O", "4e", 0.4135, 0.1346, 0.2716]], "relaxed_in": "r²SCAN", "starting_structure": "a guess, made by putting other elements into another crystal's structure, and relaxing or resizing it with learned potentials"}, "values": {"refractive_index_at_long_wavelengths": 2.29, "electronic_permittivity": 5.25, "refractive_index_at_589_nm": 2.51, "refractive_index_at_589_nm_by_polarisation": {"nearly perpendicular to the ab plane": 2.35, "at 8° from a": 2.53, "along b": 2.64}, "birefringence_at_long_wavelengths": 0.159, "birefringence_at_589_nm": 0.293, "abbe_number": null, "onset_of_direct_absorption_at_1_per_μm_eV": 2.74, "onset_above_band_gap_eV": 0.38, "onset_of_direct_absorption_at_10_per_μm_eV": 2.74, "direct_absorption_at_589_nm_per_μm": 0, "efficiency_of_an_ideal_solar_cell_0.5_μm_thick_by_direct_absorption_percent": 6.8}, "ground_state": {"method": "r²SCAN", "program": "dft", "energy_above_hull_meV_per_atom": 117, "magnetic_order": "none"}, "notes_on_the_results": {"notes": ["Every transition is moved up by 0.72 eV, which makes the least direct gap 2.74 eV, as in HSE06. The band gap in HSE06 is 2.36 eV, and without phonons nothing is absorbed between the two.", "The transition across r²SCAN's least direct gap, at the zone-boundary point k = (0.5, 0, 0), is weak: its Kane energy 2|p|²/m is 0.62 eV, as a mean over polarisations. The first transition at that point whose mean Kane energy is 1 eV or more lies 1.39 eV higher. But absorption is strong just above that gap, so the transition across the least direct gap doesn't describe the edge.", "Up to 10 eV, the mean ε₂, smoothed, has peaks of 6.2 at 2.9 eV, 3.9 at 4.5 eV and 6.1 at 6.8 eV.", "The mean index rises by 0.3597 from 656 to 486 nm, for an Abbe number of 4.2, which doesn't count, since the crystal absorbs at or near those wavelengths.", "Sunlight (AM1.5G) offers 8.0 mA/cm² above the band gap of 2.36 eV, of which a film 500 nm thick on a mirror, with no reflection at its front, absorbs 3.6 by direct transitions. With only the radiative loss of a perfect absorber with that gap, a film's efficiency would be 6.8%. With so indirect a gap a real film also absorbs with a phonon's help, as silicon does, and could be far more efficient.", "Spin–orbit coupling, which is left out, narrows the least direct gap by 0.11 eV, and may move the onsets by as much.", "The remaining notes are on the crystal's structure and ground state.", "Another structure of this formula, one built by analogy with a form of BaBiO₃, in space group R-3, lies 18 meV per atom below the crystal."]}, "run_times": {"this_property": ["HSE06 single point with band energies (20 atoms, 32 k-points, bands at 3 k-points): 30 s on 16 vCPUs (AMD EPYC).", "r²SCAN single point with independent-particle optics, 2 runs (20 atoms, 72 k-points): 21 s (1 k-point for the optics, 29 empty bands) and 13 min (57 empty bands) on 4 vCPUs.", "Together these used 62 vCPU-minutes."]}}